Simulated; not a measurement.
{"formula": "Ti6NiAl2", "space_group": "P-62m", "property": "electric field gradients and quadrupole couplings", "method": {"name": "r²SCAN", "program": "our DFT code", "known_error": "In our tests on 74 crystals, 83 quadrupole couplings of various elements lay typically 10% from the measured ones, and within 25% four times in five, though small ones can be far off."}, "notes": ["The gradients are for atoms at rest. Vzz is the tensor's principal value of largest size. A coupling is the size of eQVzz/h, for the isotope's tabulated quadrupole moment Q (Stone, IAEA, INDC(NDS)-0833, 2021). A site's number counts its element's sites in the structure's order.", "The gradient at Ni is less sure than the known error says. In our repeats of gradients over 0.3 × 10²¹ V/m² that passed our other checks, our DFT code's and VASP's sizes differed by over a quarter at 17 of 48 sites of Ni and 12 of 44 of Ir, against 4% of all others."], "caution": "Some of these results are doubtful; see the notes after them.", "values": {"sites": {"Ti1": {"Vzz_1e21_V_per_m2": -4.63, "asymmetry": 0.54, "isotope": "49Ti", "quadrupole_coupling_size_MHz": 27.6, "highest_NQR_line_MHz": 5.74}, "Ti2": {"Vzz_1e21_V_per_m2": -0.65, "asymmetry": 0.27, "isotope": "49Ti", "quadrupole_coupling_size_MHz": 3.9, "highest_NQR_line_MHz": 0.829}, "Ni": {"Vzz_1e21_V_per_m2": 8.25, "asymmetry": 0.0, "isotope": "61Ni", "quadrupole_coupling_size_MHz": 32.3, "highest_NQR_line_MHz": 16.2}, "Al": {"Vzz_1e21_V_per_m2": 2.98, "asymmetry": 0.0, "Vzz_axis": "along c (towards a neighbouring Al)", "isotope": "27Al", "quadrupole_coupling_size_MHz": 10.6, "highest_NQR_line_MHz": 3.17}}}, "structure": {"cell": {"a": 7.395, "c": 3.067}, "sites": [["Ti", "3f", 0.3942, 0, 0], ["Ti", "3g", 0.7429, 0, 0.5], ["Ni", "1a", 0, 0, 0], ["Al", "2d", "1/3", "2/3", 0.5]], "relaxed_in": "r²SCAN", "starting_structure": "a calculated one from the Alexandria database"}, "ground_state": {"method": "r²SCAN", "program": "our DFT code", "energy_above_hull_meV_per_atom": 33, "magnetic_order": "none"}, "notes_on_the_results": {"notes": ["By Löwdin's projections, Al's p orbital along the axis of Vzz holds 0.77 electrons, and the two across it 0.99 each on average. These counts move charge from anions to cations, so they compare only between sites with like neighbours, and to about 0.03 electron. In our tests such counts followed large changes of a gradient, but not always those of about 10%.", "At Ti1, Ti2 and Ni, a coarser mesh of k-points may change the gradient by up to a quarter, or by 0.04 × 10²¹ V/m² where it is small."]}, "run_times": {"this_property": ["Our DFT code, r²SCAN single point with electric field gradients (9 atoms, 3,267 k-points): 17 s on 16 vCPUs (AMD EPYC).", "Our DFT code, r²SCAN single point with electric field gradients (9 atoms, 1,701 k-points): 38 s on 4 vCPUs (AMD EPYC).", "Our DFT code, r²SCAN single point (9 atoms, 784 k-points): 32 s on 4 vCPUs (AMD EPYC).", "Together these used 9.2 vCPU-minutes."]}}